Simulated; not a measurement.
{"formula": "CsInSb", "space_group": "C2/m", "property": "band gap under pressure", "method": {"name": "r²SCAN+rVV10, from cells of slightly less and more volume with the shape and atoms relaxed, at 0 K", "program": "dft", "known_error": "In our tests of r²SCAN on nine mostly stiff crystals without moments, the gap's dE/d ln V was on average 1.0 eV from the measured one and its dE/dP 7 meV per GPa, though a soft crystal's error per GPa can be many times that."}, "notes": ["The slopes leave out spin–orbit coupling, which can change them."], "caution": "Some of these results are doubtful; see the notes after them.", "values": {"gap_slope_with_pressure_meV_per_GPa": 37.3, "gap_slope_with_log_volume_eV": -0.82, "least_direct_gap_slope_with_log_volume_eV": -0.87, "hydrostatic_bulk_modulus_GPa": 22.0}, "structure": {"cell": {"a": 12.305, "b": 4.667, "c": 9.224, "beta": 122.09}, "sites": [["Cs", "4i", 0.0683, 0, 0.3566], ["In", "4i", 0.3635, 0, 0.9588], ["Sb", "4i", 0.2947, 0, 0.2214]], "relaxed_in": "r²SCAN+rVV10", "starting_structure": "a guess, made by putting other elements into another crystal's structure, and relaxing or resizing it with learned potentials"}, "ground_state": {"method": "r²SCAN+rVV10", "program": "dft", "energy_above_hull_meV_per_atom": 0, "band_gap_eV": 0.41, "band_gap_with_spin_orbit_eV": 0.35, "magnetic_order": "none"}, "notes_on_the_results": {"notes": ["With 2% less and more volume (steps of 0.02 in ln V), and the shape and atoms relaxed, the pressure changes by +0.46 and −0.41 GPa, which is a bulk modulus of 22.0 GPa. Each 1% of volume changes a by 0.20%, b by 0.24% and c by 0.40%, and the angles too.", "The r²SCAN+rVV10 gap changes by +16 meV when squeezed and by −17 meV when stretched, so dE/d ln V is −0.82 eV and dE/dP is 37.3 meV per GPa.", "The least direct gap changes by +17 meV when squeezed and by −18 meV when stretched, so its dE/d ln V is −0.87 eV and its dE/dP is 39.6 meV per GPa.", "A slope of under 1 eV in the volume is within the method's error, so even its sign is unsure.", "The remaining notes are on the crystal's structure and ground state.", "Learned potentials relaxed some other structures of this formula and put them higher, and DFT didn't calculate them, so one may still be lower.", "In r²SCAN+rVV10, a gap as narrow as this crystal's is often half the real one, or less."]}, "run_times": {"this_property": ["r²SCAN+rVV10 relaxation in a fixed cell, 7 runs (6 atoms, 180 k-points): from 6 s (1 step) to 25 s (4 steps) on 16 vCPUs (Intel Xeon), summing to 96 s.", "r²SCAN+rVV10 single point with band energies, 3 runs (6 atoms, 108 k-points, bands at 57 k-points): 16 to 23 s each on 4 vCPUs (Intel Xeon), summing to 60 s.", "Together these used 30 vCPU-minutes."]}}